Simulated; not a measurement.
{"formula": "AcTeF", "space_group": "P6_3/mmc", "property": "spin–orbit splittings at the band edges", "method": {"name": "r²SCAN with spin–orbit coupling", "program": "dft", "known_error": "In our tests on 11 semiconductors with no atom heavier than tellurium, r²SCAN's split-off energies were typically 5% under the measured ones (in Carrier and Wei, arXiv:cond-mat/0403409), while its gaps are usually too narrow, and its spin splittings have had only one test against measurement (Sakano et al., arXiv:1205.3005)."}, "notes": ["The bands, and so the gap, were made self-consistent with spin–orbit coupling, with no atom moved.", "The crystal has an inversion, which with time reversal keeps every level twofold, so no band's spins are split.", "The remaining notes are on the crystal's structure and ground state.", "The gap in r²SCAN+rVV10 is typically 20 to 30% too narrow, by our tests.", "With spin–orbit coupling a gap in r²SCAN+rVV10 is usually too narrow, so it needn't be nearer the real one than the gap without."], "caution": "Some of these results are doubtful; see the notes after them.", "values": {"r²SCAN_gap_without_the_coupling_eV": 1.75, "r²SCAN_gap_with_the_coupling_eV": 1.45, "valence_top_at": "Γ", "conduction_bottom_at": "Γ", "valence_spin_splitting_meV": 0, "valence_spin_splitting_coefficient_α_eV_Å": 0, "conduction_spin_splitting_meV": 0, "conduction_spin_splitting_coefficient_α_eV_Å": 0}, "structure": {"cell": {"a": 4.44, "c": 9.213}, "sites": [["Ac", "2c", "1/3", "2/3", 0.25], ["Te", "2a", 0, 0, 0], ["F", "2d", "1/3", "2/3", 0.75]], "relaxed_in": "r²SCAN+rVV10", "starting_structure": "a calculated one from the Alexandria database"}, "ground_state": {"method": "r²SCAN+rVV10", "program": "dft", "energy_above_hull_meV_per_atom": 0, "magnetic_order": "none"}, "notes_on_the_results": {"notes": ["Without the coupling, the valence edge at Γ has three levels within 372 meV. With it, the second pair of levels there lies 176 meV lower than the first, and the third 592 meV lower. The closest fit to one threefold level has a split-off energy of 371 meV. That doesn't count as a value, since levels so far apart may be unrelated, and fit by chance.", "Without the coupling, the conduction edge isn't a threefold level that lies clear of the other bands, so it gets no split-off energy."]}, "run_times": {"this_property": ["r²SCAN single point, 2 runs (6 atoms): 6 s (75 k-points) and 14 s (324 k-points) on 4 vCPUs (Intel Xeon).", "r²SCAN single point with band energies, 2 runs (6 atoms, 75 k-points): 7 s (bands at 3 k-points) and 15 s (bands at 60 k-points) on 4 vCPUs (Intel Xeon).", "r²SCAN+SOC single point with band energies (6 atoms, 75 k-points, with a search for the band edges over many further k-points): 52 s on 16 vCPUs (Intel Xeon).", "Together these used 17 vCPU-minutes."]}}